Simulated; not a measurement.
{"formula": "BaCa2Rh", "space_group": "Cmcm", "property": "relaxed structure and formation energy", "method": {"name": "r²SCAN", "program": "dft", "known_error": "On layered and molecular crystals in our tests, it missed measured formation enthalpies by 0.09 eV per atom on average, and without dispersion forces made volumes 4% too large. Its competing phases and elements may have used any of our builds. Put on one zero, their energies agreed within 0.13 meV per atom in nine of ten, but about one magnetic run in fifty ended in another state."}, "notes": ["A learned potential took the relaxation's first steps, and DFT finished it. No distortion of lower symmetry was looked for, except any that an order of spins or orbitals brings, so the crystal may be unstable against one.", "The hull is built from a list of measured and predicted phases of these elements, in the same method. Most of those were relaxed by a learned potential and then loosely by DFT, which in a few left the potential's cell as it was.", "In our tests the cohesive energies of 22 transition metals missed by 0.4 eV per atom on average, and a compound carries its elements' errors in proportion.", "The states at the Fermi level are averaged over about 0.1 eV.", "The formation energy is relative to bcc Ba, fcc Ca and fcc Rh.", "Our list of phases has no other structure of this formula, so none was compared."], "caution": "Some of these results are doubtful; see the notes after them.", "structure": {"cell": {"a": 4.163, "b": 13.421, "c": 9.795}, "sites": [["Ba", "4c", 0, 0.0816, 0.25], ["Ca", "8f", 0, 0.3409, 0.0749], ["Rh", "4c", 0, 0.7488, 0.25]], "relaxed_in": "r²SCAN", "before_relaxation": {"source": "a calculated one from the Alexandria database", "space_group": "Cmcm", "cell": {"a": 4.26, "b": 13.236, "c": 9.649}, "sites": [["Ba", "4c", 0, 0.0736, 0.25], ["Ca", "8f", 0, 0.3409, 0.0712], ["Rh", "4c", 0, 0.7527, 0.25]]}}, "values": {"formation_energy_eV_per_atom": -0.244, "energy_above_hull_meV_per_atom": 43, "cohesive_energy_eV_per_atom": 3.15, "band_gap_eV": 0.0, "states_at_fermi_level_per_eV_per_atom": 0.6, "unenhanced_sommerfeld_coefficient_mJ_per_K2_per_mol_of_atoms": 1.42, "density_g_per_cm3": 3.89, "volume_Å3_per_atom": 34.21, "magnetic_order": "none", "dimensions_of_bonding": 2, "is_polar": false, "nearest_neighbours_Å": {"Ca–Rh": 2.97, "Ba–Rh": 3.06}, "neighbours": {"Ba": "2 Rh at 3.06 Å (86° apart) and 6 Ca (2 at 3.88 and 4 at 3.94 Å)", "Ca": "3 Rh (2 at 2.97 and 1 at 3.40 Å, the nearest two 89° apart), 3 Ca (1 at 3.43 and 2 at 3.53 Å) and 3 Ba (1 at 3.88 and 2 at 3.94 Å)", "Rh": "6 Ca (4 at 2.97 and 2 at 3.40 Å) and 2 Ba at 3.06 Å"}, "lowest_mixture_of_other_formulas": [{"formula": "Ca5Rh2", "space_group": "C2/c", "share_of_atoms": 0.7, "formation_energy_eV_per_atom": -0.333, "structure_is_from": "Alexandria"}, {"formula": "Ba6Rh", "space_group": "Pnma", "share_of_atoms": 0.175, "formation_energy_eV_per_atom": -0.163, "structure_is_from": "Alexandria"}, {"formula": "Ba4Rh", "space_group": "P3_121", "share_of_atoms": 0.125, "formation_energy_eV_per_atom": -0.199, "structure_is_by_analogy": true}], "energy_above_that_mixture_meV_per_atom": 43}, "notes_on_the_results": {"notes": ["The strongest bonds, judged by their lengths, form layers, and the shortest contact between those is Ba–Ca at 4.21 Å.", "No moments survive from a start with parallel spins.", "The Ba–Ca contact of 4.21 Å isn't counted as a bond, but is at most 5% longer than the mean of the bonds in the metals Ba and Ca, so the crystal's bonding may well be three-dimensional after all."]}, "run_times": {"relaxation_and_ground_state": ["The learned potential PET-MAD, first guess at the structure, which DFT may not use (8 atoms): 11 s on 4 vCPUs (Intel Xeon).", "r²SCAN single point, 4 runs (8 atoms): from 9 s (144 k-points, light settings) to 23 s (48 k-points, spin-polarised) on 4 vCPUs (AMD EPYC), summing to 74 s.", "r²SCAN relaxation (8 atoms, 144 k-points, 5 steps): 9 s on 16 vCPUs (AMD EPYC).", "r²SCAN single point with band energies (8 atoms, 160 k-points, bands at 160 k-points): 12 s on 16 vCPUs (AMD EPYC).", "Together these used 11 vCPU-minutes."]}}